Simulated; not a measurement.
{"formula": "SrHfN2", "space_group": "R-3m", "property": "point defect", "of": {"defect": "Sr vacancy"}, "method": {"name": "HSE06 supercell at one k-point, with the atoms held where r²SCAN left them after a search in PBEsol, and corrected for its size", "program": "VASP 6.6.1, with our DFT code for the band gap and the permittivities, and pydefect 0.10.1 for the correction", "known_error": "This sort of defect wasn't checked systematically, but donors' levels deeper than 0.1 eV were 0.3 eV from measured ones on average, and anion vacancies' 0.5 eV."}, "notes": ["Charges from +4 to −2 were calculated, in a supercell of 64 atoms whose images lie 9.7 Å apart. There, at one mean-value k-point, away from Γ, VASP relaxed 26 defect structures with PBEsol, and then, with r²SCAN, the best at each charge that the defect held. A relaxation stops, often at its first step in the second functional, once it is predicted to gain under 4 meV more in the first or 8 meV in the second, and that gain is counted. One that runs out of steps may have up to 50 meV left. The size correction (after Kumagai and Oba) uses a static permittivity of 39 to 143 by axis.", "At a charge of 0 or above, the vacancy's holes can bond the anions around it in many ways. So further starting structures brought those anions together, or moved one towards the empty site. The most promising new structures, if any, were also relaxed in r²SCAN, and count where it finds them clearly lower. A still lower one isn't ruled out.", "Only the nearest neighbours are listed, so longer bonds may be left out.", "The remaining notes are on the crystal's structure and ground state.", "A real form can lie above another if it is made at high pressure or temperature. DFT can also misrank two forms, as r²SCAN puts rutile above anatase, and hcp Co above bcc."], "caution": "Some of these results are doubtful; see the notes after them.", "values": {"host_band_gap_eV": 1.19}, "structure": {"cell": {"a": 3.341, "c": 17.712}, "sites": [["Sr", "3a", 0, 0, 0], ["Hf", "3b", 0, 0, 0.5], ["N", "6c", 0, 0, 0.2328]], "relaxed_in": "r²SCAN", "starting_structure": "a calculated one from the Materials Project"}, "ground_state": {"method": "r²SCAN", "program": "our DFT code", "energy_above_hull_meV_per_atom": 17, "magnetic_order": "none"}, "notes_on_the_results": {"notes": ["VASP then ran HSE06 on seven of the defect's structures and on the perfect cell, with the atoms held. Those are the states that were stable in r²SCAN or might become so, and the hybrid hasn't tested any other charge. The valence-band top is the perfect cell's highest level, moved by r²SCAN's step from its k-point to the true top, and the gap of 1.2 eV is HSE06's by our DFT code. These values leave out spin–orbit coupling, which narrows the ground state's gap by 0.04 eV.", "As the Fermi level rises through the gap, the defect's charge goes from +4 to −2. (+4/−2) lies 0.41 eV above the valence-band top and 0.78 eV below the conduction-band bottom. It takes more than one electron at once (negative U), and there the charge +3 lies 0.48 eV higher, +2 lies 0.58 eV higher, +1 lies 0.60 eV higher, 0 lies 0.81 eV higher by a hydrogen-like estimate and −1 lies 0.40 eV higher by a hydrogen-like estimate.", "Counting from the valence-band top, the study from r²SCAN's energies, in the same gap, has (+4/−2) at 0.31 eV.", "At a charge of −2, its 6 nearest N (at first 2.63 Å away) move about 0.1 Å outwards. At a charge of +4, one N atom nearby moves 1.9 Å towards the site, and then has 2 N at 1.33 Å, while one other N atom moves 1.0 Å towards the site.", "At a charge of +3, HSE06 leaves a force of 1.4 eV/Å, net of any in the perfect cell, on an atom of a localised state that misses being stable by 0.48 eV, so that state might gain up to some tenths of an eV by relaxing.", "The remaining notes are on the crystal's structure and ground state.", "The crystal lies 17 meV per atom above another structure of this formula, one from the Materials Project in space group P4/nmm.", "At its size, the gap in r²SCAN is typically 20 to 40% too narrow, by our tests, and can be under half the real one."]}, "run_times": {"this_property": ["Our DFT code, r²SCAN single point (4 atoms, 196 k-points): 7 s on 4 vCPUs (Intel Xeon).", "Our DFT code, HSE06 single point (4 atoms, 256 k-points): 21 s on 16 vCPUs (AMD EPYC).", "Our DFT code, r²SCAN single point with band energies (4 atoms, 432 k-points, bands at 4 k-points): 10 s on 4 vCPUs (Intel Xeon).", "Our DFT code, r²SCAN DFPT Γ-point phonons, permittivity and Born charges with their ground state (4 atoms, 400 k-points, 1,350-point k-mesh for the density and further k-points of its own for the field's response): 3.5 min on 4 vCPUs (AMD EPYC).", "pydefect, finite-size charge corrections, 36 runs: 2 to 4 s each on 4 vCPUs, summing to 93 s.", "Its runs, timed or not, include those on the perfect crystal, and the semilocal search for the defect's structures."]}}